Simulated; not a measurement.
{"material": "I4₁/amd MoB(001) on Pm-3m ZrIr₃(100)", "family": "joints between two conductors", "design": {"substrate": "ZrIr3", "film": "MoB", "fit": 1}, "method": "One abrupt interface between two stoichiometric slabs in vacuum, at 0 K, with the film strained to the substrate. Indices are on the axes of each space group's standard setting. Each crystal was relaxed beforehand in r²SCAN+rVV10 in VASP. The learned potential PET-MAD ranked its faces and endings, and with D3 chose the arrangement, and but for magnetic metals and some other magnets set the film's thinning and inner displacements and each slab's far face, which DFT holds as they are. r²SCAN+rVV10 in our DFT code (PAW, 480 eV, dipole correction) relaxed up to 6 Å on each side of the interface, and the same atoms of each slab alone, for up to three pairs of endings. The values are those of the pair with the highest work of separation less the cost of its two cuts, which is the potential's less what the bare slabs gain in DFT.", "check_against_measurements": {"summary": "The works were compared with published values for 30 pairs. The 6 pairs of solid elements, whose values rest on estimated surface energies, were 0.27 J/m² off (root mean square), but the 24 of a metal on a carbide, nitride or boride, mostly measured as liquid drops and then raised by 28% (the median by which the solid metals' calculated surface energies exceed their liquids' measured surface tensions), were 1.3 J/m² too high on average, and their differences hardly beat predicting none (1.15 against 1.26 J/m²). The work functions of 41 faces, nearly all of elements, were 0.31 eV off, and 0.11 eV too low on average. Works between other compounds, and the distance, are unchecked. About a fifth of the library was added after this comparison: most of its magnets, ordered alloys and semimetals, every crystal of over 24 atoms, and those with Pr, Nd or a noble gas.", "properties": {"work of separation": {"bar": "missed, with an error in a change of 1.18 J/m², against a bar of 0.45 and 1.44 for predicting no change", "least_change_taken_as_resolved": "1.45 J/m²"}, "contact potential": {"bar": "missed, with an error in a change of 0.41 eV, against a bar of 0.30 and 0.82 for predicting no change", "least_change_taken_as_resolved": "0.45 eV"}}}, "warnings": ["Nothing tests how far the two crystals would react in time, or whether this interface could be grown. Other faces, endings or oxygen contents can give very different values."], "substrate": {"formula": "ZrIr3", "space_group": "Pm-3m", "lattice_lengths_A": [3.943, 3.943, 3.943], "face": "(100)", "cells_in_the_ending": 1, "outer_planes_before_relaxing": "Ir₂, ZrIr at 2.0 Å", "on_the_relaxed_bare_face": "each element's outermost atom lies at a depth of 0.0 Å for Ir and 1.9 Å for Zr", "bare_work_function_eV": 5.13}, "film": {"formula": "MoB", "space_group": "I4_1/amd", "lattice_lengths_A": [3.115, 3.115, 16.951], "face": "(001)", "cells_in_the_ending": 1, "outer_planes_before_relaxing": "B, Mo at 0.7 Å, Mo at 2.5 Å", "on_the_relaxed_bare_face": "each element's outermost atom lies at a depth of 0.0 Å for B and 0.4 Å for Mo", "note": "The lattice lengths are the unstrained crystal's, and the bare levels the strained film's.", "bare_work_function_eV": 4.66}, "fit": "8 cells of MoB(001) on 5 of ZrIr₃(100), with [110] along [012], in 77.7 Å² and 156 atoms; the film is strained by +0.1% and +0.1% in the plane and +0.1% along its normal", "values": {"work_of_separation_J_per_m2": 5.54, "shortest_distance_across_A": 2.01, "contact_potential_eV": -0.47}, "standard_errors": {}, "definitions": {"work_of_separation_J_per_m2": "The energy to part the interface into two relaxed slabs, with the film still strained.", "shortest_distance_across_A": "The shortest distance between an atom of the substrate and one of the film.", "contact_potential_eV": "The film's work function less the substrate's, on the bare faces that join."}, "search": ["the learned potential PET-MAD, with D3's dispersion, relaxed 32 placings of 2 pairs of endings, and has a work of separation of 5.67 J/m² for this one", "ZrIr₃ ends, before relaxing and in one cell of its face, in Ir₂, ZrIr at 2.0 Å", "MoB ends, before relaxing and in one cell of its face, in B, Mo at 0.7 Å, Mo at 2.5 Å"], "other_endings": ["in the same DFT with ZrIr₃ ending in ZrIr, Ir₂ at 2.0 Å, which ranks 0.51 J/m² behind: contact potential −0.08 eV and work of separation 5.05 J/m², with a bare work function of 4.74 eV for ZrIr₃ and B–Ir nearest across (its joined cell's furthest atom, of B, moved 0.52 Å)"], "bonding": "shortest distance across 2.01 Å (B–Ir, the film's atom first); contacts within 1.17 times their covalent radii and 0.7 Å of both atoms' shortest: B–Ir 23.2 per nm² at 2.01–2.23 Å, Mo–Ir 10.3 per nm² at 2.56–2.57 Å", "structure": {"cell_A": [[3.943, 7.885, 0.0], [-7.885, 3.943, 0.0], [0.0, 0.0, 35.84]], "symbols": "Zr Ir Ir Ir Zr Ir Ir Ir Zr Ir Ir Ir Zr Ir Ir Ir Zr Ir Ir Ir Zr Ir Ir Ir Zr Ir Ir Ir Zr Ir Ir Ir Zr Ir Ir Ir Zr Ir Ir Ir Zr Ir Ir Ir Zr Ir Ir Ir Zr Ir Ir Ir Zr Ir Ir Ir Zr Ir Ir Ir B Mo Mo B B Mo Mo B B Mo Mo B B Mo Mo B B Mo Mo B B Mo Mo B B Mo Mo B B Mo Mo B B Mo Mo B B Mo Mo B B Mo Mo B B Mo Mo B B Mo Mo B B Mo Mo B B Mo Mo B B Mo Mo B B Mo Mo B B Mo Mo B B Mo Mo B B Mo Mo B B Mo Mo B B Mo Mo B B Mo Mo B B Mo Mo B", "substrate_atoms": 60, "positions_from_the_learned_potential_A": [[-3.94, 3.94, 6.52], [-1.97, 5.91, 6.57], [-3.94, 5.91, 8.46], [-1.97, 3.94, 8.46], [-3.94, 3.94, 10.48], [-1.97, 5.91, 10.44], [-3.94, 5.92, 12.42], [-1.97, 3.94, 12.42], [-3.94, 3.94, 14.33], [-1.98, 5.93, 14.42], [-4.06, 5.88, 16.4], [-2.01, 4.06, 16.4], [-3.94, 7.88, 6.52], [-1.97, 9.85, 6.57], [-3.94, 9.85, 8.46], [-1.97, 7.89, 8.46], [-3.94, 7.89, 10.48], [-1.97, 9.86, 10.44], [-3.94, 9.86, 12.43], [-1.97, 7.89, 12.41], [-3.92, 7.9, 14.37], [-1.97, 9.84, 14.42], [-3.96, 9.95, 16.4], [-1.97, 7.89, 16.44], [-7.88, 3.94, 6.52], [-5.91, 5.91, 6.57], [0.0, 1.97, 8.46], [-5.91, 3.94, 8.46], [3.94, 7.89, 10.48], [-5.91, 5.91, 10.44], [0.0, 1.97, 12.41], [-5.92, 3.94, 12.42], [-0.01, 0.03, 14.37], [-5.93, 5.91, 14.42], [0.0, 1.97, 16.44], [-5.88, 3.83, 16.4], [0.0, 3.94, 6.52], [1.97, 5.91, 6.57], [0.0, 5.91, 8.46], [-5.91, 7.89, 8.46], [-0.0, 3.94, 10.48], [1.97, 5.91, 10.44], [-0.01, 5.91, 12.43], [-5.91, 7.88, 12.43], [0.01, 3.92, 14.37], [1.97, 5.92, 14.4], [0.03, 5.82, 16.39], [-5.82, 7.91, 16.4], [0.0, 7.88, 6.52], [-1.97, 1.97, 6.57], [0.0, 9.85, 8.46], [1.97, 7.89, 8.46], [-0.0, 7.89, 10.48], [-1.97, 1.97, 10.44], [0.0, 9.85, 12.42], [1.97, 7.89, 12.43], [-0.03, 7.88, 14.37], [-1.96, 1.98, 14.42], [-3.82, 2.01, 16.41], [1.88, 7.86, 16.4], [-3.94, 3.94, 29.32], [-1.97, 2.96, 28.99], [-3.94, 3.94, 27.09], [-1.97, 2.95, 26.46], [-2.46, 4.43, 25.39], [-0.49, 3.45, 24.69], [-2.48, 4.43, 22.89], [-0.5, 3.46, 22.24], [-2.96, 5.9, 21.18], [-0.98, 4.92, 20.46], [-2.87, 5.92, 18.7], [-0.98, 4.91, 18.09], [-1.97, 7.89, 29.32], [0.0, 6.9, 28.99], [-1.97, 7.88, 27.09], [0.0, 6.89, 26.46], [-0.49, 8.37, 25.39], [1.48, 7.39, 24.69], [-0.47, 8.38, 22.92], [1.48, 7.38, 22.19], [-0.98, 9.86, 21.18], [0.98, 8.87, 20.45], [-1.07, 9.84, 18.7], [0.98, 8.87, 18.09], [0.99, 8.87, 29.32], [2.96, 7.89, 28.99], [0.99, 8.87, 27.09], [2.96, 7.88, 26.46], [-1.48, 1.47, 25.39], [-7.39, 4.43, 24.69], [-1.49, 1.47, 22.92], [-7.38, 4.42, 22.24], [-1.98, 2.96, 21.18], [0.0, 1.97, 20.57], [-1.95, 2.87, 18.7], [0.0, 1.97, 18.43], [0.0, 1.97, 29.32], [-5.91, 4.93, 28.99], [0.0, 1.97, 27.09], [-5.91, 4.92, 26.46], [-6.4, 6.4, 25.39], [-4.43, 5.42, 24.69], [-6.39, 6.41, 22.92], [-4.43, 5.41, 22.19], [0.99, 3.95, 21.18], [-4.92, 6.9, 20.45], [0.93, 3.92, 18.71], [-4.91, 6.9, 18.09], [-0.98, 4.93, 29.32], [0.99, 3.94, 28.99], [-0.98, 4.92, 27.09], [0.99, 3.94, 26.46], [0.5, 5.42, 25.39], [-5.42, 8.37, 24.69], [0.52, 5.42, 22.89], [-5.42, 8.38, 22.19], [0.01, 6.89, 21.18], [1.97, 5.91, 20.39], [-0.0, 6.95, 18.71], [1.97, 5.92, 17.52], [1.97, 5.91, 29.32], [-3.94, 8.87, 28.99], [1.97, 5.91, 27.09], [-3.94, 8.87, 26.46], [-4.43, 10.35, 25.39], [-2.46, 9.36, 24.69], [-4.45, 10.34, 22.89], [-2.47, 9.38, 22.24], [2.95, 7.87, 21.18], [-2.95, 10.84, 20.46], [3.02, 7.89, 18.7], [-2.95, 10.85, 18.09], [-2.95, 10.84, 29.32], [-0.98, 9.86, 28.99], [-2.95, 10.84, 27.09], [-0.98, 9.85, 26.46], [-5.42, 3.45, 25.39], [-3.45, 2.46, 24.69], [-5.4, 3.45, 22.89], [-3.45, 2.46, 22.19], [-5.9, 4.92, 21.18], [-3.94, 3.94, 20.4], [-5.92, 5.01, 18.7], [-3.94, 3.94, 17.49], [-4.93, 6.9, 29.32], [-2.95, 5.91, 28.99], [-4.93, 6.89, 27.09], [-2.96, 5.91, 26.46], [-3.45, 7.39, 25.39], [-1.47, 6.4, 24.69], [-3.46, 7.39, 22.92], [-1.47, 6.39, 22.24], [-3.95, 8.87, 21.18], [-1.97, 7.88, 20.57], [-3.93, 8.81, 18.71], [-1.97, 7.88, 18.43]], "relaxed_positions_A": [[-3.94, 3.94, 6.52], [-1.97, 5.91, 6.57], [-3.94, 5.91, 8.46], [-1.97, 3.94, 8.46], [-3.94, 3.94, 10.48], [-1.97, 5.91, 10.44], [-3.94, 5.91, 12.42], [-1.97, 3.94, 12.42], [-3.94, 3.94, 14.35], [-1.97, 5.93, 14.42], [-4.03, 5.89, 16.39], [-1.99, 4.04, 16.39], [-3.94, 7.88, 6.52], [-1.97, 9.85, 6.57], [-3.94, 9.85, 8.46], [-1.97, 7.89, 8.46], [-3.94, 7.89, 10.48], [-1.97, 9.86, 10.44], [-3.94, 9.86, 12.42], [-1.97, 7.89, 12.41], [-3.92, 7.89, 14.35], [-1.97, 9.84, 14.42], [-3.97, 9.96, 16.4], [-1.97, 7.89, 16.4], [-7.88, 3.94, 6.52], [-5.91, 5.91, 6.57], [0.0, 1.97, 8.46], [-5.91, 3.94, 8.46], [3.94, 7.89, 10.48], [-5.91, 5.91, 10.44], [-0.0, 1.97, 12.41], [-5.92, 3.95, 12.42], [-0.0, 0.02, 14.35], [-5.93, 5.91, 14.42], [-0.0, 1.97, 16.39], [-5.9, 3.85, 16.39], [0.0, 3.94, 6.52], [1.97, 5.91, 6.57], [0.0, 5.91, 8.46], [-5.91, 7.89, 8.46], [-0.0, 3.94, 10.48], [1.97, 5.91, 10.44], [-0.0, 5.91, 12.42], [-5.91, 7.88, 12.42], [-0.0, 3.92, 14.35], [1.97, 5.91, 14.42], [0.02, 5.82, 16.4], [-5.82, 7.9, 16.4], [0.0, 7.88, 6.52], [-1.97, 1.97, 6.57], [0.0, 9.85, 8.46], [1.97, 7.89, 8.46], [-0.0, 7.89, 10.48], [-1.97, 1.97, 10.44], [-0.01, 9.86, 12.42], [1.97, 7.89, 12.42], [-0.02, 7.88, 14.35], [-1.95, 1.97, 14.42], [-3.85, 1.99, 16.39], [1.87, 7.87, 16.4], [-3.94, 3.95, 29.35], [-1.97, 2.96, 29.02], [-3.94, 3.94, 27.12], [-1.97, 2.96, 26.49], [-2.46, 4.43, 25.42], [-0.49, 3.45, 24.72], [-2.48, 4.43, 22.92], [-0.5, 3.46, 22.24], [-2.95, 5.91, 21.19], [-0.98, 4.93, 20.48], [-2.87, 5.92, 18.69], [-0.99, 4.91, 18.12], [-1.97, 7.89, 29.35], [0.0, 6.9, 29.02], [-1.97, 7.88, 27.12], [-0.0, 6.9, 26.49], [-0.49, 8.38, 25.42], [1.48, 7.39, 24.72], [-0.48, 8.38, 22.94], [1.48, 7.39, 22.2], [-0.99, 9.86, 21.19], [0.98, 8.87, 20.46], [-1.07, 9.85, 18.69], [0.97, 8.88, 18.11], [0.99, 8.87, 29.35], [2.96, 7.89, 29.02], [0.99, 8.87, 27.12], [2.96, 7.88, 26.49], [-1.48, 1.48, 25.42], [-7.39, 4.43, 24.72], [-1.49, 1.47, 22.93], [-7.39, 4.43, 22.24], [-1.98, 2.95, 21.19], [0.0, 1.97, 20.57], [-1.95, 2.87, 18.69], [0.0, 1.97, 18.41], [-0.0, 1.97, 29.35], [-5.91, 4.93, 29.02], [0.0, 1.97, 27.12], [-5.92, 4.93, 26.49], [-6.41, 6.41, 25.42], [-4.43, 5.42, 24.72], [-6.39, 6.41, 22.93], [-4.43, 5.42, 22.19], [0.99, 3.95, 21.19], [-4.92, 6.9, 20.46], [0.94, 3.94, 18.7], [-4.91, 6.89, 18.11], [-0.99, 4.93, 29.35], [0.99, 3.95, 29.02], [-0.99, 4.93, 27.12], [0.98, 3.94, 26.49], [0.49, 5.42, 25.42], [-5.42, 8.38, 24.72], [0.51, 5.42, 22.92], [-5.42, 8.38, 22.2], [0.01, 6.9, 21.19], [1.97, 5.91, 20.4], [-0.01, 6.95, 18.7], [1.97, 5.91, 17.46], [1.97, 5.92, 29.35], [-3.94, 8.87, 29.02], [1.97, 5.91, 27.12], [-3.94, 8.87, 26.49], [-4.44, 10.35, 25.42], [-2.46, 9.36, 24.72], [-4.45, 10.34, 22.92], [-2.47, 9.38, 22.24], [2.96, 7.88, 21.19], [-2.96, 10.84, 20.48], [3.01, 7.89, 18.7], [-2.95, 10.86, 18.12], [-2.96, 10.85, 29.35], [-0.99, 9.86, 29.02], [-2.96, 10.84, 27.12], [-0.99, 9.85, 26.49], [-5.42, 3.45, 25.42], [-3.45, 2.46, 24.72], [-5.41, 3.46, 22.92], [-3.46, 2.47, 22.19], [-5.91, 4.93, 21.19], [-3.94, 3.94, 20.4], [-5.93, 5.01, 18.69], [-3.94, 3.94, 17.4], [-4.93, 6.9, 29.35], [-2.96, 5.92, 29.02], [-4.93, 6.9, 27.12], [-2.96, 5.91, 26.49], [-3.45, 7.39, 25.42], [-1.48, 6.41, 24.72], [-3.46, 7.39, 22.94], [-1.47, 6.39, 22.24], [-3.95, 8.87, 21.19], [-1.97, 7.88, 20.57], [-3.93, 8.82, 18.7], [-1.97, 7.88, 18.41]], "largest_force_eV_per_A": 0.012}, "run_times": ["structure search with the learned potential PET-MAD and D3 (156 atoms): 212 s on 16 vCPUs (Intel Xeon).", "r²SCAN+rVV10 relaxation of a slab in our DFT code, 5 runs (60 to 156 atoms): 23 to 644 s each on 16 vCPUs (AMD EPYC, Intel Xeon).", "r²SCAN+rVV10 single point of a slab in our DFT code, 5 runs (60 to 156 atoms): 26 to 561 s each on 16 vCPUs (AMD EPYC)."]}